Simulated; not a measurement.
{"formula": "Fe2Rh4GaAl", "space_group": "P4/mmm", "property": "Bader charges", "method": {"name": "r²SCAN, with Bader's analysis of the density", "program": "our DFT code", "known_error": "In our tests on over 100 crystals, our DFT code's and VASP's mean charges of an element differed by 0.01 e in the median, and by about 0.3 e at most, in perchlorates, where our DFT code's match a calculation with all the electrons."}, "notes": ["A Bader charge is not an oxidation state: in a salt it's usually smaller, and in an alloy it also counts how the atoms share the space.", "Our own script averages the atoms' charges, and gives any maximum of the density on a bond between two like atoms of a non-metal or metalloid to those atoms.", "Electrons between the atoms, as in an electride, count as an atom's unless the density has a maximum there.", "The remaining notes are on the crystal's structure and ground state.", "r²SCAN can give a metal moments that are too large, or that the real one lacks, and can choose the wrong order."], "values": {"mean_charges_e": {"Fe": 0.74, "Rh": -1.0, "Ga": 0.55, "Al": 1.98}, "mean_basin_volumes_Å3": {"Fe": 10.0, "Rh": 17.6, "Ga": 11.1, "Al": 5.5}}, "structure": {"cell": {"a": 4.243, "c": 5.944}, "sites": [["Fe", "1a", 0, 0, 0], ["Fe", "1d", 0.5, 0.5, 0.5], ["Rh", "4i", 0, 0.5, 0.249], ["Ga", "1b", 0, 0, 0.5], ["Al", "1c", 0.5, 0.5, 0]], "relaxed_in": "r²SCAN", "starting_structure": "a calculated one from the Open Quantum Materials Database"}, "ground_state": {"method": "r²SCAN", "program": "our DFT code", "energy_above_hull_meV_per_atom": 0, "magnetic_order": "ferromagnetic"}, "run_times": {"this_property": ["Our DFT code, r²SCAN single point with Bader charges (8 atoms, 768 k-points, spin-polarised): 92 s on 4 vCPUs (AMD EPYC)."]}}